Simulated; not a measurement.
{"formula": "CaPtZn11", "space_group": "C2/m", "property": "orbital make-up of the electronic states", "method": {"name": "r²SCAN, with Löwdin's projections of the states", "program": "our DFT code", "known_error": "In our tests on 61 crystals, our DFT code and VASP agreed within 0.05 eV on a centre and 1 point on a share nine times in ten, but another choice of orbitals often changes a share by 10 to 60% of itself, and typically moves a centre by 0.1 eV, or by 0.3 for an early metal's d and 0.7 for a metal's p."}, "notes": ["Our DFT code projects the states on free atoms' orbitals, made orthogonal by Löwdin's method, and our own script averages over energy, so counts and shares are approximate.", "A shell's centre is the mean energy of the middle 80% of its filled states, over all its element's atoms, and its marks are the means around their 10% and 90% points. Its count includes its share of the bonds, so a formally empty shell has one too.", "In our tests against measurement (in arXiv:1505.05245 and arXiv:2007.11150), r²SCAN put the d states of Zn and Cd 1.6 to 3.2 eV too high.", "Energies are from the Fermi level, and states are counted down to −12 eV, or −17 for Zn 3d. A shell may have gaps between its marks, so its centre is a mean and needn't be a level. Weight in a distant band can pull a mark far out, and the centre too.", "Densities of states are of both spins, and are converged to about 5%, except beside narrow peaks and in dips. Those at the Fermi level are averaged over about 0.1 eV, so beside a steep edge they take in its tail.", "The empty d shell of Ca is projected on for the shares, and not for the counts.", "The d shell of Ca is wide enough to take in part of the neighbours' states, so its weight at the Fermi level can be too high.", "These states are calculated without spin–orbit coupling, which would split Pt 5d."], "caution": "Some of these results are doubtful; see the notes after them.", "values": {"filled_shells": {"Pt 5d": {"electrons_per_atom": 9.4, "centre_eV": -3.8, "lower_mark_eV": -6.2, "upper_mark_eV": -2.1}, "Zn 3d": {"electrons_per_atom": 10.0, "centre_eV": -7.71, "lower_mark_eV": -8.4, "upper_mark_eV": -7.2}}, "states_at_the_fermi_level_per_eV_per_atom": 0.3, "mean_states_per_eV_per_atom_in_ranges_from_the_fermi_level": {"−1.5 to 0 eV": 0.33, "−0.3 to 0 eV": 0.37, "0 to 0.3 eV": 0.29, "0 to 1.5 eV": 0.25}, "shares_at_the_fermi_level_percent": {"Ca 3d": 18, "Pt 5d": 6, "Zn 3d": 2, "the rest": 74}, "states_at_the_fermi_level_per_eV_per_atom_of_its_element": {"Ca 3d": 0.7, "Pt 5d": 0.22, "Zn 3d": 0.007}}, "structure": {"cell": {"a": 5.131, "b": 12.642, "c": 6.673, "beta": 111.61}, "sites": [["Ca", "2a", 0, 0, 0], ["Pt", "2c", 0, 0, 0.5], ["Zn", "2d", 0, 0.5, 0.5], ["Zn", "4e", 0.25, 0.25, 0], ["Zn", "8j", 0.1077, 0.3882, 0.2182], ["Zn", "8j", 0.1654, 0.1762, 0.3557]], "relaxed_in": "r²SCAN", "starting_structure": "a calculated one from the Alexandria database"}, "ground_state": {"method": "r²SCAN", "program": "our DFT code", "energy_above_hull_meV_per_atom": 39, "magnetic_order": "none"}, "notes_on_the_results": {"notes": ["Within 1.5 eV of the Fermi level the density of states, per eV and atom and averaged over about 0.1 eV, is highest (0.39) at −0.20 eV. Within 1.5 eV of the Fermi level it is lowest (0.20) at the upper end of that range.", "The rest of the states lies in shells that aren't named, such as most elements' outer s, or in no orbital, as between the atoms. At the Fermi level it is so large that the named shells are a poor description. Most metals' empty p shells aren't projected on, so their neighbours' counts and shares take in part of that weight."]}, "run_times": {"this_property": ["Our DFT code, r²SCAN single point with density of states, 2 runs (13 atoms, 384 k-points, 2,475-point k-mesh for the density of states): 70 s each on 16 vCPUs (AMD EPYC).", "Of these, the runs added for the analysis of the shells (methods run: r²SCAN) used 19 vCPU-minutes.", "Of these, the runs added for the analysis of the Fermi level (methods run: r²SCAN) used 19 vCPU-minutes.", "A calculation may also rest on runs that weren't added for it."]}}